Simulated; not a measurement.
{"formula": "Bi6TiO8(PO4)2", "space_group": "C2", "property": "Seebeck coefficient against doping and temperature", "of": {"carriers": "electrons"}, "method": {"name": "Boltzmann equation at a constant relaxation time, on r²SCAN's bands with spin–orbit coupling", "program": "The DFT code and BoltzTraP2 26.3.1", "known_error": "In our only tests with gaps over 1 eV in r²SCAN, on three oxides and TiCoSb, whose gaps reach 2.2 eV, it fell short of all 14 measured coefficients, typically by a third. Our checks add no k-points between the lines that a note describes, so a value can occasionally be off by several times what they show, above all where many bands cross near an edge, as in a supercell."}, "notes": ["Each mass is that of one parabolic band with as many electrons and the same conductivity or Seebeck coefficient.", "While one sign of carrier conducts, the coefficient depends on how the relaxation time changes with energy, and not on its length. The second set of values has scattering in proportion to the density of states, which in doped crystals missed measurements by more, nearly always falling short, and sometimes had the wrong sign.", "The highest power factor is sought among the dopings of 10¹⁷ to 10²¹ per cm³ that give the coefficient the carriers' own sign, and leave the Fermi level within 0.5 eV of the gap.", "Doping only moves the Fermi level in the static crystal's bands, which is crude at 10²¹ per cm³. Phonon drag and polarons are left out, and whether the crystal can be so doped or so heated isn't calculated."], "caution": "Some of these results are doubtful; see the notes after them.", "values": {"net_doping_per_cm3": [1e+18, 1e+19, 1e+20, 1e+21], "seebeck_coefficient_microvolt_per_K": {"300 K": [-690, -492, -293, -96], "600 K": [-739, -541, -342, -140], "900 K": [-763, -565, -366, -164]}, "seebeck_coefficient_with_scattering_by_density_of_states_microvolt_per_K": {"300 K": [-699, -501, -305, -109], "600 K": [-748, -549, -350, -144], "900 K": [-763, -565, -365, -158]}, "seebeck_coefficient_by_axis_microvolt_per_K": {"best conducting": {"300 K": [-689, -491, -292, -89], "600 K": [-731, -532, -333, -129], "900 K": [-752, -554, -354, -150]}, "second": {"300 K": [-633, -436, -258, -231], "600 K": [-858, -659, -458, -232], "900 K": [-848, -649, -449, -231]}, "third": {"300 K": [-804, -605, -393, -57], "600 K": [-699, -501, -304, -137], "900 K": [-788, -590, -395, -230]}}, "conductivity_over_relaxation_time_1e18_per_ohm_m_s": {"300 K": [0.0091, 0.091, 0.9, 8.5], "600 K": [0.0086, 0.086, 0.85, 8.3], "900 K": [0.0081, 0.08, 0.8, 7.7]}, "conductivity_over_relaxation_time_by_axis_1e18_per_ohm_m_s": {"best conducting": {"300 K": [0.026, 0.26, 2.6, 24], "600 K": [0.023, 0.23, 2.3, 22], "900 K": [0.021, 0.21, 2.1, 19]}, "second": {"300 K": [0.00086, 0.0086, 0.079, 1.3], "600 K": [0.0018, 0.018, 0.19, 2.7], "900 K": [0.0027, 0.027, 0.28, 3.4]}, "third": {"300 K": [0.00061, 0.0061, 0.062, 0.33], "600 K": [0.00048, 0.0047, 0.046, 0.34], "900 K": [0.00042, 0.0042, 0.042, 0.39]}}, "fermi_level_above_the_conduction_band_bottom_eV": {"300 K": [-0.15, -0.09, -0.03, 0.06], "600 K": [-0.34, -0.22, -0.1, 0.05], "900 K": [-0.55, -0.37, -0.19, 0.02]}, "conductivity_mass_in_electron_masses": {"300 K": [3.1, 3.1, 3.1, 3.3], "600 K": [3.3, 3.3, 3.3, 3.4], "900 K": [3.5, 3.5, 3.5, 3.7]}, "seebeck_mass_in_electron_masses": {"300 K": [4.6, 4.6, 4.5, 3.4], "600 K": [3.4, 3.4, 3.3, 2.8], "900 K": [2.7, 2.7, 2.7, 2.3]}, "highest_power_factor_over_relaxation_time_1e10_W_per_m_K2_s": {"300 K": 11, "600 K": 17, "900 K": 21}, "doping_at_that_power_factor_per_cm3": {"300 K": 4e+20, "600 K": 6e+20, "900 K": 8e+20}, "seebeck_coefficient_at_that_power_factor_microvolt_per_K": {"300 K": -178, "600 K": -181, "900 K": -188}, "gap_of_these_bands_eV": 2.99}, "structure": {"cell": {"a": 15.32, "b": 5.401, "c": 11.311, "beta": 132.47}, "sites": [["Bi", "4c", 0.0108, 0, 0.6779], ["Bi", "4c", 0.161, 0.4523, 0.9857], ["Bi", "4c", 0.1615, 0.4982, 0.6524], ["Ti", "2a", 0, 0.0185, 0], ["P", "4c", 0.1421, 0.5344, 0.2712], ["O", "2b", 0, 0.254, 0.5], ["O", "2b", 0, 0.7428, 0.5], ["O", "4c", 0.0671, 0.5187, 0.3156], ["O", "4c", 0.0878, 0.0715, 0.9439], ["O", "4c", 0.1017, 0.7726, 0.1633], ["O", "4c", 0.1143, 0.3101, 0.1638], ["O", "4c", 0.1681, 0.2652, 0.8178], ["O", "4c", 0.1725, 0.7612, 0.8224], ["O", "4c", 0.2253, 0.0567, 0.5912]], "relaxed_in": "r²SCAN", "starting_structure": "a calculated one from the Materials Project"}, "ground_state": {"method": "r²SCAN", "program": "dft", "energy_above_hull_meV_per_atom": 0, "magnetic_order": "none"}, "notes_on_the_results": {"notes": ["The bands have a gap of 2.99 eV, against a gap of 2.99 eV without spin–orbit coupling.", "Within 0.3 eV of their bottom, the conduction bands have minima at the zone-boundary point k = (1, 0, 0) (one valley), at Γ (one valley, 0.06 eV higher) and at the zone-boundary point k = (1, 0, −0.5) (one valley, in one spin–orbit branch, 0.09 eV higher). Here k is in the reciprocal axes of the conventional cell. Valleys with a barrier of under 15 meV between them count as one. Where the coupling parts the spins, a valley that is named for a point may lie beside it. Where two bands cross, the interpolation can make the crossing look like a valley.", "The sums count the calculated bands' states within 1.2 eV of the band edges, with BoltzTraP2's limit on the Fermi function's argument (fd._FD_XMAX) set to 60. For the second set, our script finds the mean squared velocity at each energy in bins of 0.005 meV, on up to eight randomly shifted k-meshes.", "BoltzTraP2 interpolated the bands from 2,126 k-points that symmetry leaves distinct, and misses further points near the edges by about 1 meV. The crystal's lattice planes lie up to 8.3 Å apart, so each k-point near a band edge was put on a line of 16 across the zone, at right angles to those planes. As a check, the sums were repeated with lines of half as many, and with a Fourier series that is smoother from one line to the next, each time with other random shifts. That changes the given tables of Seebeck coefficients and conductivities by 1% or less, with a coefficient's size taken as at least 86 μV/K and at most 500.", "The values without an axis are for grains of all orientations side by side. In so low a symmetry the axes are the conductivity's principal ones, which are found anew at each doping and temperature. It can conduct under 5% as well along the second and along the third as it does at best, so the coefficient there is of little use.", "The remaining notes are on the crystal's structure and ground state.", "Without spin–orbit coupling, a wide gap in r²SCAN of an oxide of Bi is typically within about 10% of the measured edge of absorption."]}, "run_times": {"this_property": ["r²SCAN+SOC single point with band energies, 4 runs (25 atoms, 24 k-points): from 33 s (bands at 5 k-points) to 3.6 min (bands at 117 k-points) on 16 vCPUs (Intel Xeon), summing to 9.1 min.", "r²SCAN+SOC single point with band energies, 10 runs (25 atoms, 24 k-points): from 3.3 min to 5.8 min (both of those: bands at 189 k-points) on 16 vCPUs (Intel Xeon), summing to 44 min.", "BoltzTraP2, band interpolation and Boltzmann transport, 3 runs (25 atoms, 44 bands): from 72 s (1,070 irreducible k-points) to 95 s (2,126 irreducible k-points) on 4 vCPUs (AMD EPYC), summing to 4.1 min.", "BoltzTraP2, band interpolation and search for valleys (25 atoms, 44 bands, 243 irreducible k-points): 3 s on 4 vCPUs (AMD EPYC).", "Together these used 15 vCPU-hours."]}}